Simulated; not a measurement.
{"formula": "BiSiSe3", "space_group": "R-3", "property": "point defect", "of": {"defect": "Br on Se's site"}, "method": {"name": "r²SCAN+rVV10 supercell at one k-point, searched from several starting structures in PBEsol, corrected for its size, and set against HSE06's band edges", "program": "VASP 6.6.1, with our DFT code for the band edges and the permittivity, and pydefect 0.10.1 for the correction"}, "notes": ["Charges from +1 to −1 were calculated, in a supercell of 50 atoms whose images lie 10.4 Å apart. There, at one mean-value k-point, away from Γ, VASP relaxed ten defect structures with PBEsol, and then, with r²SCAN+rVV10, the best at each charge that the defect held. A relaxation stops, often at its first step in the second functional, once it is predicted to gain under 4 meV more in the first or 8 meV in the second, and that gain is counted. One that runs out of steps may have up to 50 meV left. The size correction (after Kumagai and Oba) uses a static permittivity of 7 to 29 by axis.", "Br₂ is taken as no richer than at 1000 K and 1 bar, and all else is at 0 K.", "Only the nearest neighbours are listed, so longer bonds may be left out.", "The remaining notes are on the crystal's structure and ground state.", "The ground state's two gaps alone don't show whether spin–orbit coupling has inverted the bands.", "Without spin–orbit coupling, the gap in r²SCAN+rVV10 of a compound of Pb, Bi or Po can be far wider than the real one, as it is in PbTe and Bi₂Te₃.", "With spin–orbit coupling a gap in r²SCAN+rVV10 is usually too narrow, unless the bands are inverted, so it needn't be nearer the real one than the gap without."], "caution": "Some of these results are doubtful; see the notes after them.", "structure": {"cell": {"a": 6.797, "c": 20.546}, "sites": [["Bi", "6c", 0, 0, 0.1671], ["Si", "6c", 0, 0, 0.4442], ["Se", "18f", 0.0018, 0.3207, 0.5908]], "relaxed_in": "r²SCAN+rVV10", "starting_structure": "a guess, made by putting other elements into another crystal's structure, and relaxing or resizing it with learned potentials"}, "values": {"host_band_gap_eV": 1.3, "stable_charges": [1, -1], "transition_levels": [{"charges": "+1/-1", "above_valence_band_eV": 0.83, "below_conduction_band_eV": 0.47}], "formation_energy_with_fermi_level_at_valence_band_top_eV": {"+1": -0.01, "-1": 1.66}, "formation_energy_with_fermi_level_in_mid_gap_eV": 0.65, "growth_for_these_energies": {"favours_the_defect": "most", "chemical_potentials_from_elements_at_0_K_eV": {"Br": -1.11, "Se": -0.8}, "in_equilibrium_with": ["elemental Bi", "elemental Si", "solid SiBr₄ from the Materials Project"]}}, "ground_state": {"method": "r²SCAN+rVV10", "program": "our DFT code", "energy_above_hull_meV_per_atom": 0, "magnetic_order": "none"}, "notes_on_the_results": {"notes": ["Aligned by the mean electrostatic potential, HSE06's valence-band top lies 0.16 eV below r²SCAN+rVV10's, and its conduction-band bottom 0.10 eV above r²SCAN+rVV10's, whose gap is 1.04 eV with the supercell's settings. These values leave out spin–orbit coupling, which narrows the ground state's gap by 0.52 eV. Unless it is said below, a deep level stays put while those edges move, so its depth changes by that edge's shift.", "The level (+1/−1) takes more than one electron at once (negative U), and there the charge 0 lies 0.11 eV higher with its electron self-trapped (and its self-interaction taken out).", "At a charge of +1, it has 1 Si at 2.33 Å, where Se had 1 Si at 2.29 Å. At a charge of −1, it has 1 Si at 2.26 Å, where Se had 1 Si at 2.29 Å, and lies 0.7 Å off the site.", "The following capture's numbers are only for information, and aren't settled, since one of its two states is never stable. At a charge of 0 the defect can capture a hole from the valence-band top, which frees 0.94 eV. The atoms then move, by 8.2 amu^½ Å in mass-weighted distance, and give 0.65 eV to phonons, so the emission peaks at 0.29 eV. Of that relaxation, 0.10 eV is the correction for the cell's size, mostly for the ions' polarisation beyond it. The motion and its forces are only those within the cell. By the forces that set off that motion, the phonons' mean energy is 14 meV, and so the Huang–Rhys factor is 46. That makes the band 0.23 eV wide at half its height in the cold, and 0.44 eV at 300 K. The two states' parabolas cross 0.03 eV up, which is the classical barrier to capture without light. Any error in HSE06's gap passes into these energies. This capture is at the level (+1/0), 0.94 eV above the valence-band top and 0.36 eV below the conduction-band bottom. That isn't among the levels above, since the state at a charge of 0 misses being stable by 0.11 eV where it comes nearest. In that state the electron traps itself. It is shared by two Bi, which close from 4.08 to 3.52 Å and hold 30% and 18% of its orbital.", "With the Fermi level at the valence-band top, the formation energy is 0.93 eV at a charge of 0. By these runs that charge is never stable."], "on_the_method": {"known_error": "Twenty donors' levels were 0.15 eV from measured ones on average, but the seven deeper than 0.1 eV were 0.4 off and the worst 1.4; formation energies were 0.5 eV off for Schottky and Frenkel pairs, nearly all in halides, and a like calculation of neutral oxygen vacancies was 0.8 eV off."}}, "run_times": {"this_property": ["Our DFT code, r²SCAN single point, 2 runs (10 atoms): 10 s (50 k-points) and 22 s (196 k-points) on 4 vCPUs (Intel Xeon).", "Our DFT code, r²SCAN single point with band energies, 2 runs (10 atoms, 50 k-points): 9 s (bands at 3 k-points) and 19 s (bands at 36 k-points) on 4 vCPUs.", "Our DFT code, HSE06 single point with band energies (10 atoms, 4×4×4 k-mesh, bands at 1 k-point): 2.0 min on 16 vCPUs (Intel Xeon).", "Our DFT code, r²SCAN single point with band energies (10 atoms, 81 k-points, bands at 4 k-points): 10 s on 4 vCPUs (Intel Xeon).", "Our DFT code, r²SCAN DFPT Γ-point phonons, permittivity and Born charges with their ground state (10 atoms, 98 k-points, further k-points of its own for the field's response): 97 s on 16 vCPUs (Intel Xeon).", "pydefect, finite-size charge corrections, 26 runs: 2 to 4 s each on 4 vCPUs, summing to 83 s.", "Its runs, timed or not, include those on the perfect crystal, and any on an element, but not those behind its hull of competing phases."]}}